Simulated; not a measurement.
{"formula": "Ce6PaS12", "space_group": "R-3", "property": "electric field gradients and quadrupole couplings", "method": {"name": "r²SCAN+rVV10", "program": "dft", "known_error": "In our tests on 74 crystals, none a known magnet or with a U, 83 quadrupole couplings lay typically 10% from the measured ones, but small ones can be far off, and in four salts with nearly degenerate d orbitals Fe's Mössbauer splittings were mostly 1.6 to 3 times too large."}, "notes": ["The gradients are for atoms at rest. Vzz is the tensor's principal value of largest size. A coupling is the size of eQVzz/h, for the isotope's tabulated quadrupole moment Q (Stone, IAEA, INDC(NDS)-0833, 2021). A site's number counts its element's sites in the structure's order.", "Spin–orbit coupling is left out, which can move the gradients at and beside Ce and Pa. In our tests it moved some heavy elements' by next to nothing, and Bi's in Bi₂Se₃ by over half.", "The gradients are those of the magnetic state, whose order, uneven filling of the orbitals or slight distortion can give a site a gradient or an asymmetry that the structure's symmetry forbids. Where it makes a site's atoms differ, the largest is given. An NQR line leaves out the hyperfine field of that order, which would split it.", "The remaining notes are on the crystal's structure and ground state.", "Few compounds of Pa have been made, so a missing competing phase is likelier than usual.", "r²SCAN leaves the 4f electron of trivalent Ce at the Fermi level, which can make an insulator a metal. A partly filled 4f shell has several states in r²SCAN, and a calculation can end in one that is up to 0.1 eV per atom above the lowest.", "r²SCAN+rVV10 can give a metal moments that are too large, or that the real one lacks, and can choose the wrong order."], "caution": "Some of these results are doubtful; see the notes after them.", "values": {"sites": {"Ce": {"Vzz_1e21_V_per_m2": null}, "Pa": {"Vzz_1e21_V_per_m2": null}, "S1": {"Vzz_1e21_V_per_m2": 1.56, "asymmetry": 0.92, "Vzz_axis": "at 82° to its shortest bond (to Ce)", "isotope": "33S", "quadrupole_coupling_size_MHz": 2.63, "highest_NQR_line_MHz": 1.49}, "S2": {"Vzz_1e21_V_per_m2": 1.35, "asymmetry": 0.96, "Vzz_axis": "at 88° to its shortest bond (to Pa)", "isotope": "33S", "quadrupole_coupling_size_MHz": 2.27, "highest_NQR_line_MHz": 1.3}}}, "structure": {"cell": {"a": 12.263, "c": 11.536}, "sites": [["Ce", "18f", 0.0468, 0.2652, 0.642], ["Pa", "3a", 0, 0, 0], ["S", "18f", 0.0334, 0.2192, 0.3964], ["S", "18f", 0.0484, 0.2039, 0.8844]], "relaxed_in": "r²SCAN+rVV10", "starting_structure": "a calculated one from the Alexandria database"}, "ground_state": {"method": "r²SCAN+rVV10", "program": "dft", "energy_above_hull_meV_per_atom": 20, "magnetic_order": "ferromagnetic", "kind_of_order_is_decided_in_this_method": false}, "notes_on_the_results": {"notes": ["In 10²¹ V/m², Vzz comes out as −7.51 (asymmetry 0.78) at Ce and +28.2 (asymmetry 0.00) at Pa. That isn't given as a value, since the f shell may be partly filled, and this calculation can't be relied on for which of its orbitals are filled.", "By Löwdin's projections, S1's p orbital along the axis of Vzz holds 1.57 electrons, and the two across it 1.56 each on average; S2's p orbital along the axis of Vzz holds 1.55 electrons, and the two across it 1.53 each on average. These counts move charge from anions to cations, so they compare only between sites with like neighbours, and to about 0.03 electron. In our tests an imbalance of under 0.2 electron followed the gradient poorly.", "Where the asymmetry is near 1, Vzz's sign and axis say little.", "The remaining notes are on the crystal's structure and ground state.", "The magnetic order is undecided, since the lowest states are too close to rank with confidence.", "The ground state's Fermi level lies less than 0.1 eV below a gap of about 0.7 eV, with 1 hole between them for every 19 atoms."]}, "run_times": {"this_property": ["r²SCAN+rVV10 single point with electric field gradients, with its SCF unconverged, 2 runs (19 atoms, 432 k-points, spin-polarised): 13 to 18 min each on 16 vCPUs (Intel Xeon).", "r²SCAN+rVV10 single point with electric field gradients (19 atoms, 432 k-points, spin-polarised): 42 min on 32 vCPUs (Intel Xeon).", "r²SCAN+rVV10 single point with electric field gradients (19 atoms, 176 k-points, spin-polarised): 23 min on 16 vCPUs (Intel Xeon).", "r²SCAN+rVV10 single point (19 atoms, 176 k-points, spin-polarised): 11 min on 16 vCPUs (AMD EPYC).", "Together these used 40 vCPU-hours."]}}